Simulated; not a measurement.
{"formula": "Pb4Sn3WO13", "space_group": "R3m", "property": "Mössbauer parameters", "of": {"nucleus": "119Sn"}, "method": {"name": "r²SCAN", "program": "dft", "known_error": "In our tests its isomer shifts missed 27 measured ones by 0.12 mm/s on average, and its splittings were typically a quarter off, and too large for tin(II)."}, "notes": ["The parameters are for atoms at rest. Velocities are for the γ ray of 23.87 keV. The splitting has the sign of eQVzz, for the excited level's tabulated quadrupole moment Q of −132 mb (Stone, IAEA, INDC(NDS)-0833, 2021).", "The isomer shift is against CaSnO₃ or SnO₂, from the density at the nucleus by a straight line that is fitted to the measured shifts of 27 sites. How well it ranks similar crystals hasn't been tested.", "Spin–orbit coupling is left out, which can move the gradients at and beside Pb, Sn and W. In our tests it moved some heavy elements' by next to nothing, and Bi's in Bi₂Se₃ by over half.", "The remaining notes are on the crystal's structure and ground state.", "The gap in r²SCAN is typically 20 to 30% too narrow, by our tests.", "With spin–orbit coupling a gap in r²SCAN is usually too narrow, so it needn't be nearer the real one than the gap without."], "values": {"sites": {"Sn": {"isomer_shift_mm_per_s": 0.09, "quadrupole_splitting_mm_per_s": -0.88, "Vzz_1e21_V_per_m2": 10.6, "asymmetry": 0.16, "Vzz_axis": "towards a neighbouring O"}}}, "structure": {"cell": {"a": 7.476, "c": 18.558}, "sites": [["Pb", "3a", 0, 0, 0], ["Pb", "9b", 0.1662, 0.8338, 0.8345], ["Sn", "9b", 0.1675, 0.8325, 0.3298], ["W", "3a", 0, 0, 0.4944], ["O", "3a", 0, 0, 0.1289], ["O", "9b", 0.1217, 0.8783, 0.4382], ["O", "9b", 0.1348, 0.8652, 0.6915], ["O", "9b", 0.2017, 0.7983, 0.9686], ["O", "9b", 0.2092, 0.7908, 0.2202]], "relaxed_in": "r²SCAN", "starting_structure": "a guess, made by putting other elements into another crystal's structure, and relaxing or resizing it with learned potentials"}, "ground_state": {"method": "r²SCAN", "program": "dft", "energy_above_hull_meV_per_atom": 0, "magnetic_order": "none"}, "notes_on_the_results": {"notes": ["By Löwdin's projections, Sn's valence shell holds 0.82 s and 1.47 p electrons, of which the p orbital along the axis of Vzz holds 0.48 electrons, and the two across it 0.50 each on average. These counts move charge from anions to cations, so they compare only between sites with like neighbours, and to about 0.03 electron. In our tests an imbalance of under 0.2 electron followed the gradient poorly. In a few test crystals an s electron was worth about +3.6 mm/s of shift, and a p electron −0.4."]}, "run_times": {"this_property": ["r²SCAN single point with electric field gradients (21 atoms, 5×5×5 k-mesh): 26 s on 4 vCPUs (Intel Xeon).", "r²SCAN single point (21 atoms, 5×5×5 k-mesh): 47 s on 4 vCPUs (Intel Xeon).", "Together these used 4.9 vCPU-minutes."]}}